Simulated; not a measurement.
{"formula": "Au2InBi2", "space_group": "P6_3/mmc", "property": "plasma frequency and Fermi velocity", "method": {"name": "r²SCAN+rVV10", "program": "The DFT code and BoltzTraP2 26.3.1", "known_error": "In our tests on 28 metals, its plasma frequencies missed the measured ones by 13% in the median and were mostly too high, most of all in the magnets Fe and FeSn, at 1.7 and 2.6 times the measured."}, "notes": ["BoltzTraP2 interpolated the bands from 3190 irreducible k-points. The sums over the Fermi surface are at 300 K, without spin–orbit coupling. The plasma frequency is Drude's, unscreened. All electrons are taken to have one mean free path λ, which isn't calculated. Correlations that make electrons heavier are left out."], "structure": {"cell": {"a": 4.713, "c": 13.415}, "sites": [["Au", "4f", "1/3", "2/3", 0.1486], ["In", "2b", 0, 0, 0.25], ["Bi", "4f", "1/3", "2/3", 0.577]], "relaxed_in": "r²SCAN+rVV10", "starting_structure": "a calculated one, made by putting other elements into a structure from the Materials Project or the Crystallography Open Database and relaxing it with the learned potential PET-OMat"}, "values": {"plasma_frequency_eV": 5.22, "rms_fermi_velocity_1e5_m_per_s": 8.68, "resistivity_times_mean_free_path_1e-16_ohm_m2": 17.2, "lowest_plasma_frequency_eV": 4.77, "highest_plasma_frequency_eV": 6.02, "resistivity_times_mean_free_path_along_best_axis_1e-16_ohm_m2": 13.1, "resistivity_times_mean_free_path_along_worst_axis_1e-16_ohm_m2": 20.4}, "ground_state": {"method": "r²SCAN+rVV10", "program": "dft", "energy_above_hull_meV_per_atom": 92, "magnetic_order": "none"}, "notes_on_the_results": {"notes": ["The plasma frequency is 4.77 eV in the ab plane and 6.02 along c, with a root mean square of 5.22. On their own k-mesh, these sums have 0.36 states per eV and atom at the Fermi level.", "The resistivity times λ is 20.4 × 10⁻¹⁶ Ω m² in the ab plane and 13.1 along c, with a harmonic mean of 17.2.", "The remaining notes are on the crystal's structure and ground state.", "Spin–orbit coupling takes the ground state's density of states at the Fermi level from 0.37 to 0.44 per eV per atom."]}, "run_times": {"this_property": ["r²SCAN+rVV10 single point with band energies, 13 runs (10 atoms, 243 k-points): from 7 s (bands at 42 k-points) to 43 s (bands at 1,063 k-points) on 16 vCPUs (AMD EPYC), summing to 5.8 min.", "BoltzTraP2, band interpolation and Boltzmann transport, 5 runs (10 atoms): from 7 s (10 bands, 42 irreducible k-points) to 28 s (10 bands, 1,176 irreducible k-points) on 4 vCPUs (AMD EPYC), summing to 68 s.", "BoltzTraP2, band interpolation and Boltzmann transport (10 atoms, 10 bands, 3,190 irreducible k-points): 2.8 min on 32 vCPUs (AMD EPYC).", "Together these used 3.1 vCPU-hours."]}}